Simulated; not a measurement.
{"material": "amorphous Hf₆₇Al₁₈La₁₅ oxide", "family": "amorphous high-κ oxides", "design": {"base": "Hf", "second": "La", "second_percent": 15, "third": "Al", "third_percent": 18, "fourth": null, "fourth_percent": 0, "nitrogen": 0}, "nominal_atomic_percent": {"Al": 6.35, "Hf": 23.63, "La": 5.29, "O": 64.73}, "method": "The learned potential PET-MAD-S 1.6 cooled 6 melts of about 102 atoms (starting temperature 4200 to 4500 K) at 92 to 99 K/ps, with its pressure corrected to DFT's, to 45% of their starting temperature, and then to 300 K in a few ps. r²SCAN+rVV10 then relaxed each glass's atoms and volume at 0 K. Springs kept the hot anions from pairing. So fast a quench leaves more disorder than a real glass has, and the composition may really crystallise or unmix. VASP then calculated the cells in r²SCAN+rVV10 at one k-point, without spin. A learned potential proposes how the ions follow a strain or a field, and directions in which it slides are pinned. That can leave one cell's modulus a fifth too high. The moduli are Voigt's averages, an upper bound. Neighbours are counted within 1.32 times the cation's usual distance to its three nearest anions, and their means are over the cations. The mean bond length averages each kind of bond's median. The formation energy is from the elements' crystals and molecules, with no correction. The electrons' responses are plain r²SCAN's. The spectrum is of independent electrons on a finer mesh, with the empty bands raised by HSE06's shift. Tauc's line is fitted where α is 30,000 to 200,000 per cm, and no gap is given where it ends well below the cells' lowest transitions. The index is at 633 nm, from ε∞ in a finite field, with that spectrum's dispersion.", "check_against_measurements": {"summary": "Against measurements on dense films and bulk glasses of oxides and oxynitrides, this method's mean error, and its root-mean-square error in a change, were: density 1% low and 5% (45 cases); Young's modulus 18% low and 21% (29 cases); index 1% high and 3% (34 cases); dielectric constant κ 3% low and 37% (76 cases); Tauc gap 13% low and 23% (31 cases, and 1 with no value). Over amorphous materials of all sorts, they were 1% high and 2% for 50 bond lengths, and 1% high and 13% for 53 coordination numbers. No formation energy or thermal conductivity was compared.", "properties": {"density": {"bar": "met", "least_change_taken_as_resolved": "12%"}, "Young's modulus": {"bar": "missed, with an error in a change of 21% (23% among films), against a bar of 11% and 64% for predicting no change", "least_change_taken_as_resolved": "26%"}, "refractive index": {"bar": "missed, with an error in a change of 4.1% among films, against a bar of 3.5% and 19% for predicting no change", "least_change_taken_as_resolved": "7%"}, "dielectric constant κ": {"bar": "missed, with an error in a change of 37% (45% among films), against a bar of 15% and 90% for predicting no change", "least_change_taken_as_resolved": "57%"}, "Tauc gap": {"bar": "missed, with an error in a change of 23%, against a bar of 9% and 39% for predicting no change", "least_change_taken_as_resolved": "26%"}, "mean bond length": {"bar": "missed, with an error in a change of 2.7% among films, against a bar of 2% and 22% for predicting no change", "least_change_taken_as_resolved": "4%"}, "mean coordination number": {"bar": "missed, with an error in a change of 13% (15% among films), against a bar of 10% and 69% for predicting no change", "least_change_taken_as_resolved": "17%"}}}, "density_g_per_cm3": {"mean": 8.004, "standard_error": 0.08, "cells": 6}, "youngs_modulus_gpa": {"mean": 132.894, "standard_error": 7.427, "cells": 6}, "refractive_index": {"mean": 2.025, "standard_error": 0.007, "cells": 4}, "static_dielectric_constant": {"mean": 17.637, "standard_error": 0.236, "cells": 4}, "tauc_gap_ev": {"mean": 5.62, "standard_error": 0.05, "cells": 4}, "mean_coordination": {"mean": 6.171, "standard_error": 0.061, "cells": 6}, "mean_bond_length_angstrom": {"mean": 2.14, "standard_error": 0.003, "cells": 6}, "formation_energy_ev_per_atom": {"mean": -3.668, "standard_error": 0.004, "cells": 6}, "neighbours": {"Al": {"O": {"number": 4.513, "median_distance_angstrom": 1.804}}, "Hf": {"O": {"number": 6.306, "median_distance_angstrom": 2.103}}, "La": {"O": {"number": 7.545, "median_distance_angstrom": 2.512}}, "O": {"Al": {"number": 0.444, "median_distance_angstrom": 1.804}, "Hf": {"number": 2.293, "median_distance_angstrom": 2.103}, "La": {"number": 0.629, "median_distance_angstrom": 2.512}}}, "spectrum": {"note": "Near and below the gap it includes the defect states that so fast a quench leaves.", "photon_energy_ev": [4.6, 5.1, 5.6, 6.1, 6.6, 7.1, 7.6, 8.1, 8.6], "epsilon_2": [0.0, 0.008, 0.027, 0.335, 1.231, 2.642, 3.95, 4.63, 4.891]}, "notes_on_the_results": {"remarks": ["HSE06's highest filled and lowest empty levels at Γ, which may be a defect's, lie 5.65, 5.05, 5.50, 5.49 eV apart in the cells. It puts the six levels on each side of the gap 1.14 eV further apart, on average, than r²SCAN does.", "Tauc's line is fitted to the cells' mean r²SCAN spectrum of independent electrons, raised by that much, where α is 30,000 to 200,000 cm⁻¹. α first reaches 10,000 cm⁻¹ at 5.80 eV and 100,000 cm⁻¹ at 6.45 eV.", "The cells' own indices are 2.043, 2.013, 2.026, 2.017, and those cells' mean density is 8.046 g/cm³."]}, "run_times": ["melt and quench on the learned potential PET-MAD-S 1.6, 6 runs (102 atoms): 4,346 to 5,579 s each on 4 vCPUs (AMD EPYC, Intel Xeon).", "r²SCAN+rVV10 relaxation in VASP, 6 runs (102 atoms): 339 to 941 s each on 16 vCPUs (AMD EPYC, Intel Xeon).", "r²SCAN response to a field in VASP, 4 runs (102 atoms): 1,287 to 1,973 s each on 16 vCPUs (AMD EPYC, Intel Xeon).", "r²SCAN+rVV10 force constants in VASP, 4 runs (102 atoms): 701 to 1,184 s each on 16 vCPUs (AMD EPYC, Intel Xeon).", "r²SCAN+rVV10 elastic constants in VASP, 6 runs (102 atoms): 1,167 to 2,164 s each on 16 vCPUs (AMD EPYC, Intel Xeon).", "HSE06 levels in VASP, 4 runs (102 atoms): 243 to 456 s each on 16 vCPUs (AMD EPYC, Intel Xeon).", "r²SCAN optical spectrum in VASP, 4 runs (102 atoms): 663 to 1,108 s each on 16 vCPUs (AMD EPYC, Intel Xeon)."]}